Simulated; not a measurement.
{"formula": "SrAl2O4", "space_group": "C2", "property": "surface energy and band edges", "of": {"face": "(1 1 0)", "terminations": ["SrO, with Sr at 0.12 Å beneath it as cut", "AlO, with AlO at 0.25 Å and O at 0.60 Å beneath it as cut"]}, "method": {"name": "r²SCAN on a slab", "program": "dft"}, "notes": ["The cut breaks 11.4 Sr–O (2.56 to 2.96 Å) and 4.6 Al–O (1.75 to 1.76 Å) bonds per nm², for the two new faces together.", "The slab's two sides differ, so its energy and stress are their means, and any pair of numbers is in the order of the terminations.", "The slab is bare and stoichiometric. A learned potential (PET-OMat) chose its cut.", "The remaining notes are on the crystal's structure and ground state.", "The gap in r²SCAN is typically 20 to 30% too narrow, by our tests."], "caution": "Some of these results are doubtful; see the notes after them.", "values": {"mean_surface_energy_J_per_m2": null, "ionisation_energy_eV": null, "electron_affinity_eV": null}, "structure": {"cell": {"a": 8.974, "b": 5.069, "c": 8.502, "beta": 93.64}, "sites": [["Sr", "4c", 0.0126, 0, 0.2413], ["Al", "4c", 0.1659, 0.4799, 0.5529], ["Al", "4c", 0.1671, 0.5339, 0.9437], ["O", "2a", 0, 0.6722, 0], ["O", "2b", 0, 0.3044, 0.5], ["O", "4c", 0.1667, 0.6128, 0.7434], ["O", "4c", 0.1735, 0.1909, 0.9699], ["O", "4c", 0.1867, 0.7507, 0.4295]], "relaxed_in": "r²SCAN", "starting_structure": "a calculated one from the Materials Project", "slab": {"atoms": 70, "thickness_A": 22.1, "surface_cell": {"a": 5.15, "b": 8.5, "gamma": 93.2}}}, "ground_state": {"method": "r²SCAN", "program": "dft", "energy_above_hull_meV_per_atom": 15, "magnetic_order": "none"}, "notes_on_the_results": {"notes": ["As cut, the slab has an electric field inside, from a polar cut or from charge that passes between its sides, and it wasn't relaxed. Another termination of this face needn't have one. Such a field tilts a slab's levels, and makes its energy depend on its thickness. So its figures are unreliable, and none is given as a value.", "The remaining notes are on the crystal's structure and ground state.", "The crystal lies 15 meV per atom above another structure of this formula, a measured one (COD 2002284) in space group P2_1."], "on_the_method": {"known_error": "None applies, since it gives no value."}}, "run_times": {"this_property": ["The learned potential PET-OMat, first guess at the structure, which DFT may not use (14 atoms): 8 s on 4 vCPUs (AMD EPYC).", "The learned potential PET-OMat, screening and relaxations of candidate slabs, 4 runs (at most 128 atoms): from 4.1 min (1 face) to 18 min (13 faces) on 16 vCPUs (AMD EPYC), summing to 32 min.", "r²SCAN single point, 16 runs: from 10 s (28 atoms, 16 k-points, cell with vacuum) to 4.4 min (70 atoms, 77 k-points, cell with vacuum) on 16 vCPUs (AMD EPYC), summing to 14 min.", "r²SCAN single point, 6 runs: from 11 s (14 atoms, 48 k-points) to 18 s (14 atoms, 72 k-points) on 4 vCPUs (AMD EPYC), summing to 89 s.", "r²SCAN relaxation in a fixed cell, 6 runs (cell with vacuum): from 15 s (28 atoms, 16 k-points, 7 steps) to 78 s (70 atoms, 8 k-points, 10 steps) on 16 vCPUs (AMD EPYC), summing to 3.3 min.", "r²SCAN single point with band energies, 3 runs (cell with vacuum): from 46 s (42 atoms, 16 k-points, bands at 38 k-points) to 92 s (70 atoms, 12 k-points, bands at 29 k-points) on 16 vCPUs (AMD EPYC), summing to 3.1 min.", "r²SCAN single point with band energies, 2 runs (14 atoms, bands at 1 k-point): 9 s (30 k-points) and 11 s (48 k-points) on 4 vCPUs (AMD EPYC).", "HSE06 single point with band energies (14 atoms, 30 k-points, bands at 4 k-points): 15 s on 16 vCPUs (AMD EPYC).", "HSE06 single point, 3 runs (cell with vacuum): from 15 s (28 atoms, 9 k-points) to 42 s (42 atoms, 6 k-points) on 16 vCPUs (AMD EPYC), summing to 80 s.", "Together these used 15 vCPU-hours.", "These runs were for 5 cuts of its faces together."]}}